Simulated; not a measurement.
{"formula": "NdMn3V4O12", "space_group": "R-3", "property": "refractive index and optical absorption", "method": {"name": "r²SCAN+U by independent particles, moved to HSE06's gap, without excitons, local fields, phonons or spin–orbit coupling", "program": "our DFT code", "known_error": "We have no test on magnets or with 4f electrons held in the core, and in our tests on 54 other crystals with direct gaps over 1.2 eV, it missed the refractive index measured below the gap by 3% on average."}, "notes": ["HSE06 can hold up moments and open a false gap in a compound that is really a metal, as many with one d electron or a mixed valence are.", "The onsets share the error of HSE06's gap. In our tests on 44 magnetic insulators of 3d metals, HSE06 missed the measured gap, mostly an edge of absorption, by 0.7 eV on average, and was usually too wide.", "Coordinates of k are in the reciprocal axes of the conventional cell.", "The remaining notes are on the crystal's structure and ground state.", "The crystal's structure is within 0.1 Å of space group Im-3.", "Nd is calculated as trivalent, with its 4f electrons held in the core, so their moment and levels are left out. Its PAW file is pslibrary's, regenerated with an added f projector that was set by agreement with VASP.", "In our tests on oxides, the gap in r²SCAN with a U missed measured ones by 0.5 eV on average, and was about as often too wide as too narrow.", "r²SCAN+U can choose the wrong magnetic order, or give one to a crystal that really has none.", "With a U, an order of the d orbitals can distort a crystal far more than it really does."], "caution": "Some of these results are doubtful; see the notes after them.", "values": {"refractive_index_at_long_wavelengths": 2.85, "electronic_permittivity": 8.13, "refractive_index_at_589_nm": 2.98, "refractive_index_at_589_nm_by_polarisation": {"across c": 2.63, "along c": 3.58}, "abbe_number": null, "onset_of_direct_absorption_at_1_per_μm_eV": 1.62, "onset_above_band_gap_eV": 0.02, "onset_of_direct_absorption_at_10_per_μm_eV": 1.77, "direct_absorption_at_589_nm_per_μm": 53, "efficiency_of_an_ideal_solar_cell_0.5_μm_thick_by_direct_absorption_percent": 29.3}, "structure": {"cell": {"a": 10.564, "c": 6.458}, "sites": [["Nd", "3a", 0, 0, 0], ["Mn", "9e", 0.5, 0, 0], ["V", "3b", 0, 0, 0.5], ["V", "9d", 0.5, 0, 0.5], ["O", "18f", 0.0159, 0.1595, 0.6809], ["O", "18f", 0.0446, 0.264, 0.0828]], "relaxed_in": "r²SCAN+U (U = 1.7 eV on Mn and 1 eV on V)", "starting_structure": "a calculated one from the Materials Project"}, "ground_state": {"method": "r²SCAN+U", "program": "our DFT code", "energy_above_hull_meV_per_atom": 30, "magnetic_order_without_4f_moments": "ferromagnetic"}, "notes_on_the_results": {"notes": ["Every transition is moved up by 1.11 eV, which makes the least direct gap 1.60 eV, as in HSE06. That is also its band gap.", "The transition across r²SCAN+U's least direct gap, at the zone-boundary point k = (0, 1, 0.5), is weak: its Kane energy 2|p|²/m is 0.07 eV, as a mean over polarisations (0.07 across c and 0.05 along c). Several states lie at each end, and the Kane energy is summed over those at one end. The first transition at that point whose mean Kane energy is 1 eV or more lies 0.17 eV higher.", "The polarisations' onsets lie close together: their spread, from where one reaches 1 per μm to where all do, is 0.03 eV.", "Up to 9 eV, the mean ε₂, smoothed by 0.1 eV, has peaks of 16 at 2.0 eV, 7.0 at 2.8 eV and 5.4 at 7.0 eV.", "Light of 589 nm lies above the direct gap, so the index there is the real part of a complex one, which we haven't tested and which can change fast with the wavelength. The mean index doesn't rise from 656 nm to 486, where it is 4.50 and 2.22, so it has no Abbe number.", "Sunlight (AM1.5G) offers 25.5 mA/cm² above the band gap of 1.60 eV, of which a film 500 nm thick on a mirror, with no reflection at its front, absorbs 24.5. With only the radiative loss of a perfect absorber with that gap, a film's efficiency would be 29.3%. That is as uncertain as the absorption near the edge.", "The shift exceeds the gap that it corrects, so the strength of the absorption near the edge is uncertain. Where that absorption is strong, the index is uncertain too, even at long wavelengths. In a magnet one shift for all transitions is crude, and those within an ion's own shell, which colour many such crystals, are missing. The 4f electrons of Nd are held in the core, so every transition from or to them is missing, and the real crystal can absorb light below these onsets.", "The remaining notes are on the crystal's structure and ground state.", "The crystal's relaxation began in space group Im-3 with 20 atoms in the primitive cell, and didn't keep that symmetry."]}, "run_times": {"this_property": ["Our DFT code, HSE06 single point with band energies (20 atoms, 32 k-points, bands at 2 k-points, spin-polarised): 3.8 min on 16 vCPUs (AMD EPYC).", "Our DFT code, r²SCAN+U single point with independent-particle optics (20 atoms, 6×6×6 k-mesh, 191 bands, k·p interpolation between the k-points, spin-polarised): 61 s on 16 vCPUs (AMD EPYC).", "Our DFT code, r²SCAN+U single point with independent-particle optics (20 atoms, 6×6×6 k-mesh, 1 k-point for the optics, 63 empty bands, spin-polarised): 51 s on 16 vCPUs (AMD EPYC).", "Together these used 90 vCPU-minutes."]}}